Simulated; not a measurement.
{"formula": "C10H6N2O4S", "space_group": "P-1", "property": "orbital make-up of the electronic states", "method": {"name": "r²SCAN+rVV10, with Löwdin's projections of the states", "program": "our DFT code", "known_error": "In our tests on 61 crystals, our DFT code and VASP agreed within 0.05 eV on a centre and 1 point on a share nine times in ten, but another choice of orbitals often changes a share by 10 to 60% of itself, and typically moves a centre by 0.1 eV, or by 0.3 for an early metal's d and 0.7 for a metal's p."}, "notes": ["Our DFT code projects the states on free atoms' orbitals, made orthogonal by Löwdin's method, and our own script averages over energy, so counts and shares are approximate.", "A shell's centre is the mean energy of the middle 80% of its filled states, over all its element's atoms, and its marks are the means around their 10% and 90% points. Its count includes its share of the bonds, so a formally empty shell has one too.", "Energies are from the valence-band top, and states are counted down to −12 eV. A shell may have gaps between its marks, so its centre is a mean and needn't be a level. Weight in a distant band can pull a mark far out, and the centre too.", "The shares of the highest filled and the lowest empty state are means over any states that are degenerate with them. Those within 0.3 eV can differ, since a flatter band nearby can outweigh that state.", "The rest of the states lies in shells that aren't named, such as most elements' outer s, or in no orbital, as between the atoms."], "caution": "Some of these results are doubtful; see the notes after them.", "structure": {"cell": {"a": 4.792, "b": 10.806, "c": 10.6, "alpha": 116.05, "beta": 101.46, "gamma": 93.84}, "sites": [["C", "2i", 0.0111, 0.1732, 0.3648], ["C", "2i", 0.0184, 0.0781, 0.8185], ["C", "2i", 0.0891, 0.0702, 0.2458], ["C", "2i", 0.1116, 0.3143, 0.4153], ["C", "2i", 0.1982, 0.1493, 0.7805], ["C", "2i", 0.2791, 0.1133, 0.1822], ["C", "2i", 0.293, 0.3571, 0.3494], ["C", "2i", 0.3007, 0.3015, 0.8749], ["C", "2i", 0.378, 0.2547, 0.2358], ["C", "2i", 0.4344, 0.7388, 0.2988], ["H", "2i", 0.0488, 0.8561, 0.0847], ["H", "2i", 0.0466, 0.3909, 0.507], ["H", "2i", 0.1317, 0.8543, 0.5808], ["H", "2i", 0.349, 0.0369, 0.0925], ["H", "2i", 0.3658, 0.4663, 0.3828], ["H", "2i", 0.3863, 0.546, 0.1128], ["O", "2i", 0.2174, 0.3728, 0.9821], ["O", "2i", 0.2685, 0.7117, 0.359], ["O", "2i", 0.3118, 0.5777, 0.7723], ["O", "2i", 0.3499, 0.7933, 0.9316], ["N", "2i", 0.4145, 0.702, 0.8273], ["N", "2i", 0.4932, 0.6485, 0.1721], ["S", "2i", 0.3554, 0.0909, 0.6345]], "relaxed_in": "r²SCAN+rVV10", "starting_structure": "a measured one from the Crystallography Open Database"}, "values": {"filled_shells": {"C 2p": {"electrons_per_atom": 2.5, "centre_eV": -5.28, "lower_mark_eV": -9.5, "upper_mark_eV": -1.6}, "H 1s": {"electrons_per_atom": 0.6, "centre_eV": -6.32, "lower_mark_eV": -10.1, "upper_mark_eV": -3.7}, "O 2p": {"electrons_per_atom": 4.5, "centre_eV": -3.87, "lower_mark_eV": -8.3, "upper_mark_eV": -1.5}, "N 2p": {"electrons_per_atom": 2.7, "centre_eV": -6.98, "lower_mark_eV": -10.6, "upper_mark_eV": -1.9}, "S 3p": {"electrons_per_atom": 3.9, "centre_eV": -3.5, "lower_mark_eV": -7.8, "upper_mark_eV": -0.5}}, "shares_within_0.3_eV_of_the_valence_band_top_percent": {"C 2p": 52, "S 3p": 35, "O 2p": 12, "the rest": 1}, "shares_within_0.3_eV_of_the_conduction_band_bottom_percent": {"C 2p": 41, "O 2p": 35, "N 2p": 21, "the rest": 3}, "shares_of_the_highest_filled_state_percent": {"C 2p": 47, "S 3p": 40, "O 2p": 11, "the rest": 1}, "shares_of_the_lowest_empty_state_percent": {"C 2p": 52, "O 2p": 29, "N 2p": 17, "the rest": 2}}, "ground_state": {"method": "r²SCAN+rVV10", "program": "our DFT code", "energy_above_hull_meV_per_atom": 351, "magnetic_order": "none"}, "notes_on_the_results": {"notes": ["What a shell has below the lowest energy that is counted, as in the 2s bands of N, O and F, is left out, so its count can be short. That limit may run through a band here, so the marks and centres of H 1s and N 2p may depend on it.", "The remaining notes are on the crystal's structure and ground state.", "Its volume ends 6% smaller than in the measured structure from which it began. The calculation leaves out thermal and zero-point expansion.", "In our tests on crystals of molecules, so narrow a gap in r²SCAN+rVV10 was typically 25 to 40% narrower than HSE06's, which may itself be too narrow."]}, "run_times": {"this_property": ["Our DFT code, r²SCAN+rVV10 single point with density of states (46 atoms, 54 k-points, 432-point k-mesh for the density of states): 84 s on 16 vCPUs (AMD EPYC)."]}}